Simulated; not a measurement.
{"formula": "V4Cr3Ir", "space_group": "P4/mmm", "property": "Mössbauer parameters", "of": {"nucleus": "193Ir"}, "method": {"name": "r²SCAN", "program": "dft", "known_error": "These runs use the DFT code's usual PAW data, as the ground state did."}, "notes": ["The hyperfine field rests on the calculated magnetic order, leaves out its orbital and dipolar parts, which can be as large, and isn't given as a value. It has hardly been tested at this nucleus, and may be several times off.", "Spin–orbit coupling is left out, which can move the gradients at and beside Ir. In our tests it moved some heavy elements' by next to nothing, and Bi's in Bi₂Se₃ by over half.", "The gradients are those of the magnetic state, whose order, uneven filling of the orbitals or slight distortion can give a site a gradient or an asymmetry that the structure's symmetry forbids.", "The remaining notes are on the crystal's structure and ground state.", "r²SCAN puts the magnetic metals Cr, Fe and Co too low in energy beside many of their compounds, so one that has been made can seem unstable, most of all where that element is among its competing phases.", "r²SCAN can give a metal moments that are too large, or that the real one lacks, and can choose the wrong order."], "values": {"sites": {"Ir": {"isomer_shift_mm_per_s": 2.15, "quadrupole_splitting_mm_per_s": 0.6, "Vzz_1e21_V_per_m2": 3.88, "asymmetry": 0, "Vzz_axis": "along c", "contact_hyperfine_field_T": null}}}, "structure": {"cell": {"a": 4.181, "c": 5.925}, "sites": [["V", "4i", 0, 0.5, 0.2438], ["Cr", "1a", 0, 0, 0], ["Cr", "1b", 0, 0, 0.5], ["Cr", "1c", 0.5, 0.5, 0], ["Ir", "1d", 0.5, 0.5, 0.5]], "relaxed_in": "r²SCAN", "starting_structure": "a calculated one from the Alexandria database"}, "ground_state": {"method": "r²SCAN", "program": "dft", "energy_above_hull_meV_per_atom": 42, "magnetic_order": "ferrimagnetic"}, "notes_on_the_results": {"notes": ["The parameters are for atoms at rest. Velocities are for the γ ray of 73 keV. The splitting has the sign of eQVzz, for the ground level's tabulated quadrupole moment Q of +751 mb (Stone, IAEA, INDC(NDS)-0833, 2021).", "At Ir the calculation gives a contact hyperfine field of +24.8 T, counted as positive along the crystal's net spin moment.", "By Löwdin's projections in the DFT code, Ir's d orbitals hold 7.87 electrons, and dxy + dx²−y² − (dxz + dyz)/2 − dz² is +0.04, with z along the axis of Vzz. These counts move charge from anions to cations, so they compare only between sites with like neighbours, and to about 0.03 electron. A positive imbalance makes Vzz more positive, but uneven p orbitals, which aren't counted, often outweigh it.", "The isomer shift is against Ir metal, from the density at the nucleus by a straight line that is fitted to the measured shifts of 7 sites. So few sites make the known error itself unsure, and five of them are complex ions, which we calculated in salts of our own choice."]}, "run_times": {"this_property": ["r²SCAN single point with electric field gradients (8 atoms, 3,872 k-points, spin-polarised): 39 s on 16 vCPUs (Intel Xeon).", "r²SCAN single point with electric field gradients on a coarser k-mesh as a check (8 atoms, 1,792 k-points, spin-polarised): 1.7 min on 4 vCPUs (Intel Xeon).", "r²SCAN single point (8 atoms, 864 k-points, spin-polarised): 2.2 min on 4 vCPUs (Intel Xeon).", "Together these used 26 vCPU-minutes."]}}